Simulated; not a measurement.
{"formula": "CaRh3GaSi", "space_group": "P-6m2", "property": "electric field gradients and quadrupole couplings", "method": {"name": "r²SCAN", "program": "dft", "known_error": "In our tests on 74 crystals, 83 quadrupole couplings of various elements lay typically 10% from the measured ones, and within 25% four times in five, though small ones can be far off."}, "notes": ["The gradients are for atoms at rest. Vzz is the tensor's principal value of largest size. A coupling is the size of eQVzz/h, for the isotope's tabulated quadrupole moment Q (Stone, IAEA, INDC(NDS)-0833, 2021)."], "caution": "Some of these results are doubtful; see the notes after them.", "structure": {"cell": {"a": 5.644, "c": 3.615}, "sites": [["Ca", "1a", 0, 0, 0], ["Rh", "3k", 0.5043, 0.4957, 0.5], ["Ga", "1c", "1/3", "2/3", 0], ["Si", "1e", "2/3", "1/3", 0]], "relaxed_in": "r²SCAN", "starting_structure": "a calculated one from the Open Quantum Materials Database"}, "values": {"sites": {"Ca": {"Vzz_1e21_V_per_m2": 1.54, "asymmetry": 0.0, "isotope": "43Ca", "quadrupole_coupling_size_MHz": 1.52, "highest_NQR_line_MHz": 0.326}, "Rh": {"Vzz_1e21_V_per_m2": 8.48, "asymmetry": 0.34}, "Ga": {"Vzz_1e21_V_per_m2": -7.15, "asymmetry": 0.0, "Vzz_axis": "along c", "isotope": "69Ga", "quadrupole_coupling_size_MHz": 29.6, "highest_NQR_line_MHz": 14.8}, "Si": {"Vzz_1e21_V_per_m2": -3.48, "asymmetry": 0.0}}}, "ground_state": {"method": "r²SCAN", "program": "dft", "energy_above_hull_meV_per_atom": 13, "magnetic_order": "none"}, "notes_on_the_results": {"notes": ["By Löwdin's projections, Ga's p orbital along the axis of Vzz holds 0.81 electrons, and the two across it 0.75 each on average. These counts move charge from anions to cations, so they compare only between sites with like neighbours, and to about 0.03 electron. In our tests an imbalance of under 0.2 electron followed the gradient poorly.", "At Ca, Rh and Si, a coarser mesh of k-points may change the gradient by up to a quarter, or by 0.04 × 10²¹ V/m² where it is small."]}, "run_times": {"this_property": ["r²SCAN single point with electric field gradients (6 atoms, 5,175 k-points): 12 s on 16 vCPUs (AMD EPYC).", "r²SCAN single point with electric field gradients (6 atoms, 2,178 k-points): 25 s on 4 vCPUs (AMD EPYC).", "r²SCAN single point (6 atoms, 1,134 k-points): 18 s on 4 vCPUs (AMD EPYC).", "Together these used 6.1 vCPU-minutes."]}}